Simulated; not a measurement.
{"formula": "Pb2Mn2CrO9", "space_group": "P-1", "property": "a calculation that gave no result", "of": {"calculation": "magnetocrystalline anisotropy", "settings": {"functional": "r2SCAN", "self-consistent": false}}, "method": {"name": "magnetocrystalline anisotropy, for the crystal as relaxed in r²SCAN+U (U = 1.7 eV on Mn and 1 eV on Cr)", "program": "dft"}, "notes": ["The remaining notes are on the crystal's structure and ground state.", "In our tests on oxides, the gap in r²SCAN with a U missed measured ones by 0.5 eV on average, and was about as often too wide as too narrow.", "r²SCAN+U can choose the wrong magnetic order, or give one to a crystal that really has none."], "caution": "The crystal's structure or ground state is in some doubt; see the notes after the results.", "structure": {"cell": {"a": 5.018, "b": 7.582, "c": 10.391, "alpha": 91.49, "beta": 98.96, "gamma": 109.28}, "sites": [["Pb", "2i", -0.0114, 0.1072, 0.3231], ["Pb", "2i", 0.4004, 0.4626, 0.7613], ["Mn", "2i", 0.0983, 0.6955, -0.0015], ["Mn", "2i", 0.3034, 0.1055, 0.0065], ["Cr", "2i", 0.3115, 0.7348, 0.4511], ["O", "2i", 0.0509, 0.8268, 0.4353], ["O", "2i", 0.0548, 0.9066, 0.0958], ["O", "2i", 0.0792, 0.4859, 0.8963], ["O", "2i", 0.1906, 0.5146, 0.3946], ["O", "2i", 0.2412, 0.2867, 0.1091], ["O", "2i", 0.3295, 0.8904, 0.9028], ["O", "2i", 0.4528, 0.1525, 0.6347], ["O", "2i", 0.4546, 0.7618, 0.6088], ["O", "2i", 0.4677, 0.7283, 0.0897]], "relaxed_in": "r²SCAN+U (U = 1.7 eV on Mn and 1 eV on Cr)", "starting_structure": "a measured one from the Crystallography Open Database"}, "ground_state": {"method": "r²SCAN+U", "program": "dft", "energy_above_hull_meV_per_atom": 0, "magnetic_order": "ferromagnetic", "kind_of_order_is_decided_in_this_method": false}, "notes_on_the_results": {"notes": ["The anisotropy is not settled, since the spins' response to spin–orbit coupling comes out unstable. An unstable response may be the method's fault, or the calculated collinear order may be no minimum.", "The remaining notes are on the crystal's structure and ground state.", "The magnetic order is undecided, since the lowest states are too close to rank with confidence.", "The gap depends on the order: in r²SCAN+U and on the same k-points, another state, with opposed spins and no net moment, has a gap that is 0.27 eV wider."]}, "run_times": {"this_calculation": ["r²SCAN single point with force-theorem magnetic anisotropy, stopped by an error, 3 runs (28 atoms, 30 k-points, spin-polarised): 78 s to 3.2 min each on 16 vCPUs (AMD EPYC), summing to 6.0 min."]}}